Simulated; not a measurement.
{"formula": "Mg4CrRh5", "space_group": "P4/mmm", "property": "magnetocrystalline anisotropy and orbital moments", "method": {"name": "r²SCAN with spin–orbit coupling, in the projected form, by second variation, summed by tetrahedra", "program": "dft", "known_error": "On 20 ferromagnetic metals in our tests, given their measured structures and orders, it had the measured easy direction for 16 and the anisotropy constant within a factor of two for 10, but another order can reverse its sign. r²SCAN has no unique form for spins that can tilt. On 60 random magnets with small cells, in the DFT code but with smearing, older PAW data and coarser k-meshes, the spin–orbit part in its multicollinear form, which we trust less, differed from the projected form's by a median of 21%, and had the other sign for 6. In the projected form, second variation came within 10% of self-consistent runs for 56 of the 58 of those that had both."}, "notes": ["In the calculated order, spins are opposed in half of the Cr–Cr pairs at 3.07 Å and in all at 4.34 Å. The real crystal's pattern can be another.", "The anisotropy is for 0 K, and includes the dipolar energy. We haven't tested the orbital moments against measurements.", "The remaining notes are on the crystal's structure and ground state.", "r²SCAN puts the magnetic metals Cr, Fe and Co too low in energy beside many of their compounds, so one that has been made can seem unstable, most of all where that element is among its competing phases.", "r²SCAN can give a metal moments that are too large, or that the real one lacks, and can choose the wrong order."], "values": {"anisotropy_constant_MJ_per_m3": 0.27, "anisotropy_energy_meV_per_magnetic_atom": 0.24, "easy_axis": "a", "hard_axis": "c", "direction_is_clear_of_the_k_point_error": true, "orbital_moments_μB": {"spins along a": {"Cr": 0.007}, "spins along b": {"Cr": 0.007}}}, "structure": {"cell": {"a": 3.066, "c": 15.426}, "sites": [["Mg", "2g", 0, 0, 0.1997], ["Mg", "2g", 0, 0, 0.3994], ["Cr", "1a", 0, 0, 0], ["Rh", "1d", 0.5, 0.5, 0.5], ["Rh", "2h", 0.5, 0.5, 0.0929], ["Rh", "2h", 0.5, 0.5, 0.298]], "relaxed_in": "r²SCAN", "starting_structure": "a calculated one from the Alexandria database"}, "ground_state": {"method": "r²SCAN", "program": "dft", "energy_above_hull_meV_per_atom": 17, "magnetic_order": "antiferromagnetic"}, "notes_on_the_results": {"notes": ["Spin–orbit coupling is added to the collinear state by second variation. In r²SCAN the spin moments within atomic spheres are Cr ±2.67 μB.", "The easiest direction is a. Spins along b cost 0.241 meV per magnetic atom more, and along c, the hardest, 0.427. The barrier between the first two is K = 0.267 MJ/m³, to within about 0.007 from the k-points and how they are summed. The order has less symmetry than the crystal, and this is for the domain whose spins are reversed by the shortest step along b and kept by that along a.", "In meV per magnetic atom, the energy along b less that along a is made of +0.148 from spin–orbit coupling in second variation with smearing, +0.013 from removing the smearing and +0.081 from the dipolar fields between the atoms (without a sample's shape). Half the change in each element's spin–orbit energy is Mg −0.001, Cr +0.102, Rh +0.067. That splits what two elements cause together equally between them, and would add up to the first part if second order were exact.", "Orbital moments are means over a site's atoms, projected on orthogonalised (Löwdin) atomic orbitals, in second variation, and positive where parallel to the atom's spin.", "The dipolar part is summed over the spin density of the run without spin–orbit coupling. It leaves out each atom's field on itself, taking an atom to be all the points that lie nearest to it.", "In its projected form, r²SCAN sees the spin density only along the direction that is being tested, so a tilt of the spins away from that direction has no exchange field.", "The finest k-mesh has 1,120 points. The directions' energies are summed on it by tetrahedra, which have no smearing but converge more slowly with the k-mesh. The density, the spin and orbital moments and the elements' shares have a Gaussian smearing of 0.1 eV. The PAW data and the cutoff, of 528 eV, are the defaults of the DFT code."]}, "run_times": {"this_property": ["r²SCAN single point (20 atoms, 140 k-points, spin-polarised): 54 s on 8 vCPUs (Intel Xeon).", "NumPy and SciPy, dipolar sum over the spin density: 15 s on 8 vCPUs (Intel Xeon).", "r²SCAN single point with force-theorem magnetic anisotropy, continued from the converged state, 2 runs (20 atoms, 140 k-points, spin-polarised): 2.6 min and 8.5 min (1,120-point k-mesh for the non-self-consistent bands) on 8 vCPUs (Intel Xeon).", "Together these used 98 vCPU-minutes."]}}